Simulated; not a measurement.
{"formula": "C16H11N3", "space_group": "P-1", "property": "electric field gradients and quadrupole couplings", "method": {"name": "r²SCAN+rVV10", "program": "dft", "known_error": "In our tests on 74 crystals, 83 quadrupole couplings of various elements lay typically 10% from the measured ones, and within 25% four times in five, though small ones can be far off."}, "notes": ["The gradients are for atoms at rest. Vzz is the tensor's principal value of largest size. A coupling is the size of eQVzz/h, for the isotope's tabulated quadrupole moment Q (Stone, IAEA, INDC(NDS)-0833, 2021). A site's number counts its element's sites in the structure's order.", "Our tests had no ²H, and no ¹⁴N in a molecule. Where water or a CH₃, NH₃ or NH₄ group turns, a measured coupling is an average, and can be far smaller.", "The remaining notes are on the crystal's structure and ground state.", "In a crystal of molecules, the gap in r²SCAN+rVV10 was typically 35 to 45% narrower than by G₀W₀ in our tests."], "caution": "Some of these results are doubtful; see the notes after them.", "values": {"sites": {"C1": {"Vzz_1e21_V_per_m2": 3.01, "asymmetry": 0.17}, "C2": {"Vzz_1e21_V_per_m2": 3.15, "asymmetry": 0.06}, "C3": {"Vzz_1e21_V_per_m2": 3.46, "asymmetry": 0.29}, "C4": {"Vzz_1e21_V_per_m2": 2.91, "asymmetry": 0.15}, "C5": {"Vzz_1e21_V_per_m2": 2.64, "asymmetry": 0.31}, "C6": {"Vzz_1e21_V_per_m2": 3.04, "asymmetry": 0.1}, "C7": {"Vzz_1e21_V_per_m2": -3.68, "asymmetry": 0.05}, "C8": {"Vzz_1e21_V_per_m2": -1.96, "asymmetry": 0.14}, "C9": {"Vzz_1e21_V_per_m2": 2.14, "asymmetry": 0.84}, "C10": {"Vzz_1e21_V_per_m2": 2.14, "asymmetry": 0.79}, "C11": {"Vzz_1e21_V_per_m2": -3.16, "asymmetry": 0.06}, "C12": {"Vzz_1e21_V_per_m2": 2.58, "asymmetry": 0.26}, "C13": {"Vzz_1e21_V_per_m2": 3.32, "asymmetry": 0.27}, "C14": {"Vzz_1e21_V_per_m2": 1.63, "asymmetry": 0.24}, "C15": {"Vzz_1e21_V_per_m2": -2.41, "asymmetry": 0.39}, "C16": {"Vzz_1e21_V_per_m2": 2.39, "asymmetry": 0.28}, "H1": {"Vzz_1e21_V_per_m2": 2.8, "asymmetry": 0.09, "isotope": "2H", "quadrupole_coupling_size_MHz": 0.193, "highest_NQR_line_MHz": 0.149}, "H2": {"Vzz_1e21_V_per_m2": 2.88, "asymmetry": 0.07, "isotope": "2H", "quadrupole_coupling_size_MHz": 0.199, "highest_NQR_line_MHz": 0.153}, "H3": {"Vzz_1e21_V_per_m2": 2.88, "asymmetry": 0.07, "isotope": "2H", "quadrupole_coupling_size_MHz": 0.199, "highest_NQR_line_MHz": 0.152}, "H4": {"Vzz_1e21_V_per_m2": 2.85, "asymmetry": 0.06, "isotope": "2H", "quadrupole_coupling_size_MHz": 0.197, "highest_NQR_line_MHz": 0.151}, "H5": {"Vzz_1e21_V_per_m2": 2.9, "asymmetry": 0.05, "isotope": "2H", "quadrupole_coupling_size_MHz": 0.2, "highest_NQR_line_MHz": 0.153}, "H6": {"Vzz_1e21_V_per_m2": 2.91, "asymmetry": 0.06, "isotope": "2H", "quadrupole_coupling_size_MHz": 0.201, "highest_NQR_line_MHz": 0.154}, "H7": {"Vzz_1e21_V_per_m2": 2.89, "asymmetry": 0.06, "isotope": "2H", "quadrupole_coupling_size_MHz": 0.2, "highest_NQR_line_MHz": 0.153}, "H8": {"Vzz_1e21_V_per_m2": 2.89, "asymmetry": 0.08, "isotope": "2H", "quadrupole_coupling_size_MHz": 0.2, "highest_NQR_line_MHz": 0.154}, "H9": {"Vzz_1e21_V_per_m2": 2.77, "asymmetry": 0.08, "isotope": "2H", "quadrupole_coupling_size_MHz": 0.192, "highest_NQR_line_MHz": 0.147}, "H10": {"Vzz_1e21_V_per_m2": 3.06, "asymmetry": 0.07, "isotope": "2H", "quadrupole_coupling_size_MHz": 0.211, "highest_NQR_line_MHz": 0.162}, "H11": {"Vzz_1e21_V_per_m2": 2.87, "asymmetry": 0.07, "isotope": "2H", "quadrupole_coupling_size_MHz": 0.198, "highest_NQR_line_MHz": 0.152}, "N1": {"Vzz_1e21_V_per_m2": -7.88, "asymmetry": 0.15, "Vzz_axis": "towards a neighbouring C", "isotope": "14N", "quadrupole_coupling_size_MHz": 3.89, "highest_NQR_line_MHz": 3.07}, "N2": {"Vzz_1e21_V_per_m2": -9.09, "asymmetry": 0.87, "Vzz_axis": "at 33° to its shortest bond (to C)", "isotope": "14N", "quadrupole_coupling_size_MHz": 4.49, "highest_NQR_line_MHz": 4.35}, "N3": {"Vzz_1e21_V_per_m2": -7.09, "asymmetry": 0.35, "Vzz_axis": "at 89° to its shortest bond (to N)", "isotope": "14N", "quadrupole_coupling_size_MHz": 3.5, "highest_NQR_line_MHz": 2.94}}}, "structure": {"cell": {"a": 6.925, "b": 9.443, "c": 9.881, "alpha": 112.56, "beta": 91.21, "gamma": 91.01}, "sites": [["C", "2i", -0.0018, 0.2115, 0.0227], ["C", "2i", 0.0382, 0.2966, 0.9385], ["C", "2i", 0.1074, 0.3352, 0.5734], ["C", "2i", 0.1429, 0.1852, 0.1092], ["C", "2i", 0.1428, 0.4915, 0.6411], ["C", "2i", 0.2246, 0.3561, 0.9418], ["C", "2i", 0.2271, 0.0755, 0.4604], ["C", "2i", 0.2624, 0.2353, 0.5396], ["C", "2i", 0.3058, 0.9349, 0.7389], ["C", "2i", 0.3304, 0.2438, 0.1123], ["C", "2i", 0.3324, 0.5497, 0.6742], ["C", "2i", 0.3699, 0.33, 0.0275], ["C", "2i", 0.452, 0.2934, 0.5782], ["C", "2i", 0.4827, 0.9462, 0.8143], ["C", "2i", 0.4834, 0.1997, 0.1913], ["C", "2i", 0.4869, 0.4502, 0.6441], ["H", "2i", 0.0384, 0.7109, 0.457], ["H", "2i", 0.0735, 0.6852, 0.1311], ["H", "2i", 0.0256, 0.5708, 0.6664], ["H", "2i", 0.1104, 0.1195, 0.1753], ["H", "2i", 0.146, 0.8357, 0.9784], ["H", "2i", 0.2269, 1.0239, 0.7205], ["H", "2i", 0.2568, 0.4209, 0.8748], ["H", "2i", 0.3659, 0.505, 0.3324], ["H", "2i", 0.4284, 0.7839, 0.4468], ["H", "2i", 0.4278, 0.9529, 0.1298], ["H", "2i", 0.484, 0.6273, 0.9741], ["N", "2i", 0.1981, 0.9459, 0.3933], ["N", "2i", 0.2334, 0.7927, 0.6868], ["N", "2i", 0.3626, 0.71, 0.7298]], "relaxed_in": "r²SCAN+rVV10", "starting_structure": "a measured one from the Crystallography Open Database"}, "ground_state": {"method": "r²SCAN+rVV10", "program": "dft", "energy_above_hull_meV_per_atom": 249, "magnetic_order": "none"}, "notes_on_the_results": {"notes": ["By Löwdin's projections, N1's p orbital along the axis of Vzz holds 1.49 electrons, and the two across it 1.12 each on average; N2's p orbital along the axis of Vzz holds 1.53 electrons, and the two across it 1.12 each on average; N3's p orbital along the axis of Vzz holds 1.49 electrons, and the two across it 1.14 each on average. These counts move charge from anions to cations, so they compare only between sites with like neighbours, and to about 0.03 electron. In our tests such counts followed large changes of a gradient, but not always those of about 10%.", "Where the asymmetry is near 1, Vzz's sign and axis say little.", "The remaining notes are on the crystal's structure and ground state.", "Its volume ends 9% smaller than in the measured structure from which it began. The calculation leaves out thermal and zero-point expansion."]}, "run_times": {"this_property": ["r²SCAN+rVV10 single point with electric field gradients (60 atoms, 72 k-points): 42 s on 16 vCPUs (Intel Xeon).", "r²SCAN+rVV10 single point (60 atoms, 72 k-points): 63 s on 16 vCPUs (Intel Xeon).", "Together these used 28 vCPU-minutes."]}}